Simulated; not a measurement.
{"series": "Loss of PMe3 from Pt(PMe3)ₙ as a neutral molecule, in the gas", "what_changes": "the number of ligands, n", "about": "These values are gathered from the members' own records, and the series may have further members that aren't given here. A pair of members is compared in the methods that have both. The methods disagree on it if two put it in opposite orders, each by more than any stated margin, and it's otherwise too close to tell if one is within that margin. Signs are counted likewise. A percentage is null where the mean size is within the margin. Agreement between methods doesn't show that they're right.", "quantities": [{"quantity": "the reaction's enthalpy at 298 K, in kJ/mol", "methods_and_checks": ["Single points, in Gaussian bases, on PBE0-D3(BJ) structures, with shared vibrational and spin–orbit terms. CCSD(T) is in a triple-zeta basis, with MP2's correction to quadruple zeta. A member may never have been made. The check that follows covers only the members that are marked as within it. On 25 measured binding enthalpies of neutral ligands (mostly CO on transition metals, and amines and ethers on group 13), ωB97M-V is off by a mean of 13 kJ/mol (12%), and misses the marks that were set beforehand."], "members": [{"member": "Pt(PMe3)4", "ωB97M-V": 105.1, "PBE0-D3(BJ)": 114.2, "r²SCAN-D4": 103.0, "ωB97M(2)": 113.9}, {"member": "Pt(PMe3)3", "ωB97M-V": 100.4, "PBE0-D3(BJ)": 107.6, "r²SCAN-D4": 104.0, "ωB97M(2)": 104.3, "CCSD(T)": 89.7}, {"member": "Pt(PMe3)2", "ωB97M-V": 212.4, "PBE0-D3(BJ)": 221.4, "r²SCAN-D4": 220.3, "ωB97M(2)": 224.5, "CCSD(T)": 211.7}], "agreement": {"margin": 4.0, "all methods": {"on_each_member's_sign": {"agree": 3, "disagree": 0}, "on_each_pair's_order": {"agree": 2, "disagree": 0, "too_close_to_tell": 1}}, "PBE0-D3(BJ) against ωB97M-V": {"on_each_member's_sign": {"agree": 3, "disagree": 0}, "on_each_pair's_order": {"agree": 3, "disagree": 0}, "mean_difference": 8.43, "mean_absolute_difference_as_percent_of_the_mean_size": 6.1, "mean_absolute_difference_in_changes_between_members_as_percent_of_their_mean_size": 1.7}, "r²SCAN-D4 against ωB97M-V": {"on_each_member's_sign": {"agree": 3, "disagree": 0}, "on_each_pair's_order": {"agree": 2, "disagree": 0, "too_close_to_tell": 1}, "mean_difference": 3.13, "mean_absolute_difference_as_percent_of_the_mean_size": 3.3, "mean_absolute_difference_in_changes_between_members_as_percent_of_their_mean_size": 8.9}, "ωB97M(2) against ωB97M-V": {"on_each_member's_sign": {"agree": 3, "disagree": 0}, "on_each_pair's_order": {"agree": 3, "disagree": 0}, "mean_difference": 8.27, "mean_absolute_difference_as_percent_of_the_mean_size": 5.9, "mean_absolute_difference_in_changes_between_members_as_percent_of_their_mean_size": 7.3}, "CCSD(T) against ωB97M-V": {"on_each_member's_sign": {"agree": 2, "disagree": 0}, "on_each_pair's_order": {"agree": 1, "disagree": 0}, "mean_difference": -5.7, "mean_absolute_difference_as_percent_of_the_mean_size": 3.6, "mean_absolute_difference_in_changes_between_members_as_percent_of_their_mean_size": 8.9}}}, {"quantity": "the length of the bond that breaks, in Å", "methods_and_checks": ["Relaxed in PBE0-D3(BJ), in the DFT code. On 33 measured gas-phase bond lengths, PBE0-D3(BJ) is off by a mean of 0.009 Å (0.5%), and passes the marks that were set beforehand."], "members": [{"member": "Pt(PMe3)4", "PBE0-D3(BJ)": 2.271}, {"member": "Pt(PMe3)3", "PBE0-D3(BJ)": 2.251}, {"member": "Pt(PMe3)2", "PBE0-D3(BJ)": 2.228}]}]}